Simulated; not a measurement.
{"formula": "ZnSnO3", "space_group": "R3c", "property": "electronic permittivity and Born charges", "method": {"name": "HSE06 perturbation theory, with the ions held, on the structure from r²SCAN", "program": "our DFT code", "known_error": "In our tests of HSE06 on 19 crystals without moments, the electronic permittivity was typically 2% from the measured one, and at worst 35% too low."}, "notes": ["The indices and the reflectance, at normal incidence, hold well below the gap and above the vibrations, and the polarisability is by Clausius and Mossotti's relation. A single permittivity is a mean over directions, and the single index and the reflectance follow from the mean electronic permittivity. The principal indices are listed lowest first, and the birefringence is their spread.", "Tensors have x along a and y in the plane of a and b, and a Born tensor is that of the atom at its site's listed position, with a row for each direction of the field.", "The structure's stability wasn't tested in HSE06.", "The values leave out spin–orbit coupling.", "The remaining notes are on the crystal's structure and ground state.", "The gap of an oxide of Zn, Cd, In or tetravalent Sn in r²SCAN is often half the real one."], "caution": "The crystal's structure or ground state is in some doubt; see the notes after the results.", "structure": {"cell": {"a": 5.27, "c": 14.021}, "sites": [["Zn", "6a", 0, 0, 0], ["Sn", "6a", 0, 0, 0.2179], ["O", "18b", 0.0358, 0.3569, 0.2876]], "relaxed_in": "r²SCAN", "starting_structure": "a calculated one from the Materials Project"}, "values": {"electronic_permittivity": 4.05, "refractive_index": 2.01, "principal_refractive_indices": [1.99, 2.024, 2.024], "birefringence": 0.034, "reflectance_below_the_gap": 0.113, "electronic_polarisability_Å3_per_formula_unit": 6.77, "electronic_permittivity_tensor": [[4.1, 0, 0], [0, 4.1, 0], [0, 0, 3.96]], "born_charges_e": [{"site": "Zn", "mean": 2.33, "tensor": [[2.4, 0.05, 0], [-0.05, 2.4, 0], [0, 0, 2.18]]}, {"site": "Sn", "mean": 4.29, "tensor": [[4.27, 0.27, 0], [-0.27, 4.27, 0], [0, 0, 4.31]]}, {"site": "O", "mean": -2.2, "tensor": [[-2.06, -0.03, 0.2], [-0.05, -2.39, -0.49], [0.3, -0.51, -2.17]]}]}, "ground_state": {"method": "r²SCAN", "program": "our DFT code", "energy_above_hull_meV_per_atom": 32, "magnetic_order": "none"}, "notes_on_the_results": {"notes": ["The remaining notes are on the crystal's structure and ground state.", "Only estimates put some other structures of this formula higher, so one may still be lower. They rest partly on a stored DFT result in VASP's r²SCAN+rVV10, shifted by a fit to the scale of our DFT code's r²SCAN, and partly on a structure that a learned potential relaxed, and DFT didn't."]}, "run_times": {"this_property": ["Our DFT code, HSE06 single point (10 atoms, 50 k-points): 21 s on 16 vCPUs (AMD EPYC).", "Our DFT code, HSE06 DFPT permittivity and Born charges with their ground state, 2 runs (10 atoms): 2.5 min (50 k-points) and 6.9 min (196 k-points) on 16 vCPUs.", "Together these used 2.6 vCPU-hours."]}}